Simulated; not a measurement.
{"material": "amorphous Ti₈₃Al₁₇ oxide", "nominal_atomic_percent": {"Al": 5.83, "O": 65.69, "Ti": 28.47}, "how_its_cells_were_made": "The learned potential PET-MAD-S 1.6 cooled 6 melts of about 102 atoms (starting temperature 2900 to 3500 K) at 63 to 77 K/ps, with its pressure corrected to DFT's, to 45% of their starting temperature, and then to 300 K in a few ps. VASP, in r²SCAN+rVV10 without spin, then relaxed each glass's atoms and volume at 0 K. Springs kept the hot anions from pairing. So fast a quench leaves more disorder than a real glass has, and the composition may really crystallise or unmix.", "cell": "Number 5 of 6. One cell's values scatter about the glass's.", "atoms_in_the_cell": {"Al": 6, "O": 67, "Ti": 29}, "structure": {"method": "A learned potential's quench, last relaxed in r²SCAN+rVV10 by our DFT code.", "cubic_cell_side_angstrom": 10.398, "positions_angstrom": {"Al": [[5.84, 7.2, 7.53], [9.84, 10.14, 2.33], [0.65, 1.41, 10.22], [4.13, 3.24, 6.91], [9.47, 9.11, 8.79], [0.18, 1.85, 4.35]], "O": [[6.97, 9.34, 1.45], [9.97, 8.24, 7.33], [6.11, 5.85, 6.42], [9.79, 2.76, 10.34], [4.13, 9.07, 5.24], [7.2, 6.34, 3.82], [10.04, 2.93, 2.84], [6.8, 2.61, 2.73], [4.36, 6.38, 4.13], [0.01, 5.81, 4.45], [3.89, 2.49, 2.62], [5.75, 0.74, 8.77], [0.92, 2.37, 8.45], [3.38, 4.53, 7.96], [1.62, 9.73, 6.3], [0.68, 5.42, 7.53], [2.16, 2.28, 0.43], [8.27, 4.5, 1.44], [2.24, 7.31, 9.6], [8.67, 5.95, 6.62], [6.43, 0.83, 6.0], [0.37, 5.83, 1.94], [0.71, 0.51, 1.39], [3.24, 9.62, 2.38], [8.54, 0.84, 1.98], [9.37, 8.4, 2.47], [3.34, 2.08, 8.37], [9.38, 3.47, 7.21], [1.5, 4.89, 9.71], [10.31, 0.28, 9.0], [7.05, 3.87, 5.2], [2.44, 4.61, 3.17], [1.93, 1.43, 3.55], [7.18, 6.98, 1.11], [4.81, 8.85, 10.11], [4.84, 0.87, 1.11], [1.92, 7.19, 6.62], [6.28, 8.8, 6.86], [2.12, 7.6, 3.82], [6.12, 4.42, 0.08], [7.72, 9.33, 9.13], [6.64, 6.87, 9.06], [2.67, 10.26, 0.01], [9.51, 5.59, 9.85], [7.8, 8.98, 4.53], [8.85, 10.37, 6.92], [3.35, 10.11, 7.91], [10.28, 8.07, 4.9], [7.77, 4.3, 8.77], [5.42, 4.67, 2.69], [4.07, 7.28, 7.68], [5.79, 3.29, 7.51], [5.71, 8.45, 3.42], [9.96, 8.04, 10.06], [7.0, 2.11, 0.48], [4.69, 2.68, 10.03], [1.39, 7.99, 1.44], [7.88, 1.71, 8.31], [1.13, 3.38, 4.78], [8.74, 1.91, 4.81], [0.42, 1.31, 6.16], [10.27, 0.06, 4.02], [3.67, 4.58, 0.77], [3.95, 7.25, 1.72], [3.12, 1.97, 5.97], [4.33, 3.89, 5.2], [6.1, 0.56, 3.66]], "Ti": [[7.06, 2.07, 4.59], [6.55, 8.35, 10.27], [2.93, 3.59, 9.77], [2.72, 0.98, 1.95], [7.6, 5.51, 0.04], [0.46, 7.36, 3.16], [2.11, 1.09, 7.18], [9.62, 1.66, 7.63], [8.7, 2.77, 1.47], [3.01, 8.52, 0.57], [7.45, 7.89, 2.95], [6.5, 2.87, 9.15], [3.84, 5.53, 2.34], [7.58, 4.57, 6.88], [4.17, 0.76, 9.61], [10.21, 9.68, 5.74], [10.31, 6.74, 6.31], [0.62, 6.73, 0.18], [6.6, 0.67, 1.86], [10.2, 4.25, 8.79], [6.17, 9.52, 4.96], [5.41, 3.19, 1.44], [5.81, 5.35, 4.57], [0.55, 4.51, 3.35], [2.43, 6.12, 8.08], [2.96, 3.0, 4.2], [3.15, 8.68, 6.75], [7.03, 0.07, 7.63], [3.79, 8.23, 3.54]]}}, "density": {"method": "The volume that VASP's r²SCAN+rVV10 gave after the learned potential's quench.", "known_error": "It was 4% from the measured density (root mean square) in 45 oxide glasses and dense films.", "g_per_cm3": 3.87}, "thermal_conductivity": {"method": "Calculated by the harmonic theory of Allen and Feldman, in r²SCAN+rVV10 without spin, by our plane-wave PAW DFT code. That relaxed the cell's atoms again at its volume, to 0.003 eV/Å, and found its force constants by perturbation theory, at 500 eV and Γ. They were interpolated to 4×4×4 wavevectors, with the long-ranged forces of the Born charges. A mode's diffusivity sums its couplings to the others by the heat flux, and we gave that sum's delta function a Gaussian's standard deviation of 1.3 meV, which is four spacings of the lower half of the modes. The modes have Bose–Einstein statistics, and the structure is frozen at every temperature. Anharmonicity, the long free paths of sound waves, any electrons' heat and a film's interfaces are left out.", "known_error": "It usually reads low, and it failed its check on films. For about 55 bulk oxide glasses at room temperature, it gave a median 0.8 of the measured value, and 0.65 to 1.1 for eight in ten. About a quarter of those were measured as diffusivities, which we multiplied by our own heat capacities. For 19 oxide and nitride films the median was 0.8 too, but that range was 0.5 to 1.6, and it predicted the changes between one laboratory's films no better than assuming none. In–Zn and In–Ga–Zn oxides read 0.45 to 0.75, and no oxide of Hf or Zr could be checked. Other temperatures are nearly unchecked, and the cold values can be much lower still, as Si₃N₄'s was at 100 K.", "at_300_k_w_per_m_k": 1.31, "along_x_y_and_z_at_300_k_w_per_m_k": [1.23, 1.37, 1.33], "by_temperature_w_per_m_k": {"100 K": 0.544, "150 K": 0.834, "200 K": 1.05, "250 K": 1.2, "300 K": 1.31, "400 K": 1.45, "500 K": 1.52, "600 K": 1.57}}, "dielectric_response": {"method": "Perturbation theory in r²SCAN+rVV10 by our DFT code, on a shifted 2×2×2 mesh, with the ions' part from the harmonic modes at Γ. One soft mode can dominate that part in a cell.", "known_error": "These weren't themselves checked against measurements. In 356 oxide cells both constants were a median 2% above those of a method in VASP, whose static constant erred by about 25% against measured oxides. That one was 1.6 to 1.8 times too high for five of nine films with much La or Zr, and only 0.4 to 0.6 of the four highest measured constants, those of Nb₂O₅, SrTa₂O₆, LaLuO₃ and a bismuth borate.", "electronic_dielectric_constant": 5.33, "static_dielectric_constant": 26.3, "mean_born_charges_e": {"Al": 3.39, "O": -2.55, "Ti": 5.19}}, "run_times": ["r²SCAN+rVV10 relaxation, perturbation theory with a field and Allen–Feldman sums in our DFT code (102 atoms): 499 s on 16 vCPUs (AMD EPYC)."]}